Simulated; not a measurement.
{"formula": "C3H2N2O3", "space_group": "P2_1/c", "property": "band gap", "method": {"name": "HSE06, without phonons or spin–orbit coupling, but for the values that name the coupling", "program": "dft", "known_error": "In our tests on crystals of molecules or rare-gas atoms, HSE06's gap was 2 to 4.6 eV narrower than our G₀W₀'s and 3.8 narrower than one measured band gap, though 0.3 above one edge of absorption."}, "notes": ["HSE06's band edges were sought on its k-mesh, at points where the ground state's bands lie at or near their edges, and where its own levels pointed to a narrower gap. So a place that symmetry doesn't fix is usually taken from those bands, and is only rough.", "Coordinates of k are in the reciprocal axes of the conventional cell."], "structure": {"cell": {"a": 4.843, "b": 8.138, "c": 11.535, "beta": 112.84}, "sites": [["C", "4e", 0.028, 0.225, 0.2163], ["C", "4e", 0.1762, 0.2091, 0.3606], ["C", "4e", 0.4672, 0.1349, 0.7901], ["H", "4e", 0.1873, 0.1464, 0.595], ["H", "4e", 0.4117, 0.6884, 0.5149], ["O", "4e", 0.0762, 0.1344, 0.4267], ["O", "4e", 0.2082, 0.6637, 0.3513], ["O", "4e", 0.3242, 0.553, 0.7087], ["N", "4e", 0.2177, 0.1797, 0.6851], ["N", "4e", 0.4347, 0.2043, 0.8944]], "relaxed_in": "r²SCAN+rVV10", "starting_structure": "a calculated one from the Materials Cloud three-dimensional crystals database, as copied in the data set Massive Atomic Diversity"}, "values": {"band_gap_eV": 4.32, "gap_type": "indirect", "valence_top_at": "Γ", "conduction_bottom_at": "near k = (0.48, 0.22, −0.37)", "least_direct_gap_eV": 4.52, "least_direct_gap_at": "zone-boundary point k = (0.5, 0, 0)", "band_gap_with_spin_orbit_eV": 4.32}, "ground_state": {"method": "r²SCAN+rVV10", "program": "dft", "energy_above_hull_meV_per_atom": 99, "band_gap_eV": 3.04, "magnetic_order": "none"}, "notes_on_the_results": {"notes": ["Spin–orbit coupling doesn't change the gap in r²SCAN on this structure, and so is taken not to change HSE06's."]}, "run_times": {"this_property": ["HSE06 single point with band energies (40 atoms, 16 k-points, bands at 5 k-points): 26 s on 16 vCPUs (AMD EPYC).", "r²SCAN single point (40 atoms, 30 k-points): 12 s on 4 vCPUs (AMD EPYC).", "r²SCAN single point (40 atoms, 96 k-points): 10 s on 16 vCPUs (AMD EPYC).", "r²SCAN single point with band energies, 2 runs (40 atoms, 30 k-points): 9 s (bands at 34 k-points) and 11 s (bands at 81 k-points) on 16 vCPUs (AMD EPYC).", "r²SCAN+SOC single point with band energies (40 atoms, 30 k-points, with a search for the band edges over many further k-points): 41 s on 16 vCPUs (AMD EPYC).", "Together these used 27 vCPU-minutes.", "Of these, the runs added for a study of the band edges with spin–orbit coupling (methods run: r²SCAN, r²SCAN+SOC) used 20 vCPU-minutes.", "A calculation may also rest on runs that weren't added for it."]}}